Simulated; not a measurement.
{"formula": "Sr3Pt3Si", "space_group": "C2/m", "property": "plasma frequency and Fermi velocity", "method": {"name": "r²SCAN", "program": "The DFT code and BoltzTraP2 26.3.1", "known_error": "In our tests on 28 metals, its plasma frequencies missed the measured ones by 13% in the median and were mostly too high, most of all in the magnets Fe and FeSn, at 1.7 and 2.6 times the measured."}, "notes": ["BoltzTraP2 interpolated the bands from 481 irreducible k-points. The sums over the Fermi surface are at 300 K, without spin–orbit coupling. The plasma frequency is Drude's, unscreened. All electrons are taken to have one mean free path λ, which isn't calculated. Correlations that make electrons heavier are left out."], "structure": {"cell": {"a": 11.326, "b": 4.342, "c": 15.155, "beta": 109.59}, "sites": [["Sr", "4i", 0.0101, 0, 0.3836], ["Sr", "4i", 0.1033, 0, 0.9243], ["Sr", "4i", 0.242, 0, 0.2235], ["Pt", "4i", 0.2971, 0, 0.4553], ["Pt", "4i", 0.3933, 0, 0.9216], ["Pt", "4i", 0.4405, 0, 0.7535], ["Si", "4i", 0.2718, 0, 0.6083]], "relaxed_in": "r²SCAN", "starting_structure": "a calculated one from the Alexandria database"}, "values": {"plasma_frequency_eV": 2.46, "rms_fermi_velocity_1e5_m_per_s": 3.99, "resistivity_times_mean_free_path_1e-16_ohm_m2": 37.2, "lowest_plasma_frequency_eV": 1.63, "highest_plasma_frequency_eV": 3.25, "resistivity_times_mean_free_path_along_best_axis_1e-16_ohm_m2": 26.1, "resistivity_times_mean_free_path_along_worst_axis_1e-16_ohm_m2": 64.0}, "ground_state": {"method": "r²SCAN", "program": "dft", "energy_above_hull_meV_per_atom": 53, "magnetic_order": "none"}, "notes_on_the_results": {"notes": ["The plasma frequency is 3.25 eV at 7° from the normal to the ab plane, 2.21 along b and 1.63 at 7° from a, with a root mean square of 2.46. On their own k-mesh, these sums have 0.37 states per eV and atom at the Fermi level.", "The resistivity times λ is 26.1 × 10⁻¹⁶ Ω m² at 8° from the normal to the ab plane, 37.6 along b and 64.0 at 8° from a, with a harmonic mean of 37.2."]}, "run_times": {"this_property": ["r²SCAN single point with band energies, 5 runs (14 atoms, 144 k-points): from 16 s (bands at 64 k-points) to 47 s (bands at 481 k-points) on 16 vCPUs, summing to 2.9 min.", "BoltzTraP2, band interpolation and Boltzmann transport, 3 runs (14 atoms, 6 bands): from 3 s (198 irreducible k-points) to 5 s (481 irreducible k-points) on 4 vCPUs (AMD EPYC), summing to 12 s.", "Together these used 46 vCPU-minutes."]}}